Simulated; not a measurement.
{"formula": "Ni2PdF6", "space_group": "P-31m", "property": "magnetic ground state among collinear orders", "method": {"name": "r²SCAN+U (U = 2.4 eV on Ni)", "program": "dft", "known_error": "On oxides and halides with a U in our tests, it told rightly whether a magnet has a net moment or is an antiferromagnet in 158 of 184, missed measured ordered moments by 0.3 μB on average, and gave an order to 10 of 11 that really have none. Its competing phases and elements may have used one too. Put on one zero, their energies agreed within 0.13 meV per atom in nine of ten, but about one magnetic run in fifty ended in another state."}, "notes": ["The moments are spins alone, and a site's is that within a sphere whose radius is about 0.4 of its atom's shortest bond."], "caution": "Some of these results are doubtful; see the notes after them.", "structure": {"cell": {"a": 5.176, "c": 4.636}, "sites": [["Ni", "2c", "1/3", "2/3", 0], ["Pd", "1b", 0, 0, 0.5], ["F", "6k", 0.3481, 0, 0.2317]], "relaxed_in": "r²SCAN+U (U = 2.4 eV on Ni)", "starting_structure": "a calculated one from the Alexandria database"}, "values": {"magnetic_order": "ferrimagnetic", "kind_of_order_is_decided_in_this_method": true, "net_moment_μB_per_formula_unit": 2.0, "magnetisation_T": 0.22, "site_moments_μB": {"Ni": 1.73, "Pd": -1.43}, "list_of_orders": [{"order": "the ground state's order (spins opposed in none of the Ni–Ni pairs at 3.00 Å, all of the Ni–Pd pairs at 3.78 Å and none of the Ni–Ni pairs at 4.59 Å)", "energy_meV_per_magnetic_atom": -44}, {"order": "spins opposed in 2/3 of the Ni–Ni pairs at 3.00 Å, 2/3 of the Ni–Pd pairs at 3.78 Å and none of the Ni–Ni pairs at 4.59 Å", "energy_meV_per_magnetic_atom": -30}, {"order": "spins opposed in none of the Ni–Ni pairs at 3.00 Å, half of the Ni–Pd pairs at 3.78 Å and all of the Ni–Ni pairs at 4.59 Å", "energy_meV_per_magnetic_atom": -24}, {"order": "spins opposed in all of the Ni–Ni pairs at 3.00 Å, half of the Ni–Pd pairs at 3.78 Å and all of the Ni–Ni pairs at 4.59 Å", "energy_meV_per_magnetic_atom": -24}, {"order": "parallel spins", "energy_meV_per_magnetic_atom": 0}]}, "ground_state": {"method": "r²SCAN+U", "program": "dft", "energy_above_hull_meV_per_atom": 14}, "notes_on_the_results": {"notes": ["By their coarse meshes of k-points, the list's energies can be several meV off.", "Spins are parallel out to 2.99 Å, and opposed in all of the Ni–Pd pairs at 3.78 Å and in none of the Ni–Ni pairs at 4.64 Å.", "This is the lowest state found from 11 collinear starts. The list's distances and energies, per Ni or Pd atom, are from rougher runs with fewer k-points, on the structure relaxed from parallel spins. With the two compared states relaxed and with the full k-points, this state lies 46 meV per Ni or Pd atom below parallel spins. The list leaves out further states, from −24 up.", "The crystal has moments on Pd, which has no U, and in our tests on such compounds the gap in r²SCAN+U was typically a third of HSE06's."]}}